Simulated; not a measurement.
{"title": "H(g) + SiH₃* → SiH₂* + H₂(g), at a surface Si atom on otherwise H-covered 3C-SiC(001)-2×1", "sort": "abstraction by a radical", "process": "epitaxy on 3C-SiC from the vapour, or its doping, pretreatment or contamination", "equation": "H(g) + SiH₃* → SiH₂* + H₂(g)", "surface": "H-covered 3C-SiC(001)-2×1: rows of dimers, eight to a cell, on the face that ends in Si. Each dangling bond bears H, except at the reacting site. The site is the two atoms of one dimer (Si and Si), of which the first bears SiH₃ and the second H. The step takes place at the first of those two atoms. In the equation, * marks a group on the surface.", "molecules": ["atomic hydrogen"], "series": [{"series": "abstraction by a radical, as the reaction changes (crystal: 3C-SiC; face: (001)-2×1; cover of the other sites: H; other atom's group: H; at a surface Si atom)", "what_changes": "the reaction", "here": "H(g) + SiH₃* → SiH₂* + H₂(g)"}, {"series": "abstraction by a radical, as the crystal changes (reaction: H(g) + SiH₃* → SiH₂* + H₂(g); face: (001)-2×1; cover of the other sites: H; other atom's group: H)", "what_changes": "the crystal", "here": "3C-SiC, at a surface Si atom"}], "method": {"slab": "The slab has 7 atomic layers, and was built at the bulk's r²SCAN+rVV10 lattice constants. Its lowest two layers are held, as is the underside's ending of H on dimers. The top's reconstruction and cover were chosen, and weren't tested against others. For this record DFT relaxed all but the 48 held atoms of the slab's 147 (Si₆₅C₄₈H₃₄), in a periodic cell of 12.31 by 12.31 Å at 90° (1.52 nm²) that is 25 Å high.", "dft": "Plane-wave PAW DFT in our DFT code, with a cutoff of 510 eV (around which the plane waves fade out), a 2×2 mesh of k-points shifted from Γ by 0.5 and 0.5 of a step, Gaussian smearing of 0.02 eV and a dipole correction. Each gas is one molecule in a box, at the same cutoff. Structures were converged on r²SCAN+rVV10's own forces, to 0.03 eV/Å unless a doubt says otherwise, by our optimiser, in which a learned potential only chooses the next point. Each energy is then a single point with a search for lower electronic states, magnetic ones included. The values in HSE06-D3(BJ), rev-vdW-DF2, RPBE and ωB97M-V are such single points on r²SCAN+rVV10's structures, and not those methods' own minima or saddles. RPBE has no dispersion term, so can put a state that dispersion binds, as it does a large adsorbed molecule, far too high.", "search": "Paths were searched with the potential PET-MAD (PET-MAD-S 1.6, learned from r²SCAN without spin), with D3(BJ) added. From 3 choices of reacting atoms it relaxed 80 poses with the bonds half made, tried to climb from 4 of them to saddles, and drove the bonds from 26 other starts, and found 3 paths, repeats included. One of the lowest paths was then tried in DFT. A lower path, or another reaction altogether, may exist. Any barrier between the gas and the path's start wasn't searched for in DFT.", "zero_point_terms": "They are harmonic, from the vibrations of 6 atoms at and around the reacting bonds, with all the others held. Each is for r²SCAN+rVV10's own states, and needn't suit a method whose value is between others.", "warnings": "The optimiser's points go through the program's interface for dynamics, which can warn of a trajectory's energy whenever the search jumps to an unrelated structure. A real change of electronic state at a given structure shows against its single point, and is then listed as a doubt."}, "known_errors": ["This sort of step missed our check against measurements. Against 3 measured activation energies for an H atom to take hydrogen from silicon or diamond, with zero-point terms added and the lowest of our mechanisms for each, r²SCAN+rVV10 was off by 0.15 eV on average (131% of their mean size), and too low in each. Most of that error is diamond's, as silicon has almost no barrier.", "In 94 random steps of this kind, a second search with two to four times the tries found a path more than 0.1 eV lower, or one with no barrier, in 6, where barriers averaged 1.0 eV. Six slower ones hadn't ended, and neither search can find a mechanism that wasn't among its routes.", "On our structures, mostly of non-metals, VASP's single points repeated 133 of r²SCAN+rVV10's barriers to 0.008 eV on average (1% of their mean size), and 159 reaction energies to 0.012 eV (1%). A finer k-mesh moved such values by under 0.01 eV on average (under 1%), and by 0.17 eV at most.", "Energies are electronic ones, extrapolated to no smearing, with no zero-point, thermal or entropy terms and no spin–orbit coupling. They hold for this slab and coverage, and the slab's size wasn't varied for this case."], "reacting_bonds": {"site_and_mechanism": "the radical bonds to the H atom", "bonds_to_form": ["H148–H146"], "bonds_to_break": ["Si144–H146"]}, "outcome": "No barrier was found along this path. DFT followed it downhill to the reacted state. It starts 0.03 eV below the reactants apart, with the gas's nearest atom 2.4 Å from one of the surface's.", "values": [{"quantity": "barrier from the path's start to its end", "definition": "No saddle was found, in r²SCAN+rVV10. The other methods didn't test that.", "eV": {"r²SCAN+rVV10": 0.0}}, {"quantity": "reaction energy", "definition": "The energy of the products apart less that of the reactants apart. It's negative where the step releases energy. The surface after was relaxed from this path's end, and may not be in its lowest form.", "eV": {"r²SCAN+rVV10": -0.86, "HSE06-D3(BJ)": -0.76, "rev-vdW-DF2": -0.94, "RPBE": -0.89, "ωB97M-V": -0.67}, "agreement": "The slab's 4 methods with dispersion agree on the sign, and span 0.27 eV, or 31% of r²SCAN+rVV10's value. RPBE, without dispersion, has the same sign as r²SCAN+rVV10.", "zero_point_term_to_add_eV": {"r²SCAN+rVV10": 0.02}}, {"quantity": "reaction energy before anything leaves", "definition": "The energy of the path's end less that of the reactants apart.", "eV": {"r²SCAN+rVV10": -0.88, "HSE06-D3(BJ)": -0.81, "rev-vdW-DF2": -0.98, "RPBE": -0.89, "ωB97M-V": -0.7}, "agreement": "The slab's 4 methods with dispersion agree on the sign, and span 0.28 eV, or 32% of r²SCAN+rVV10's value. RPBE, without dispersion, has the same sign as r²SCAN+rVV10.", "zero_point_term_to_add_eV": {"r²SCAN+rVV10": 0.06}}, {"quantity": "desorption energy of what leaves", "definition": "The energy of the products apart less that of the path's end. It includes the surface's relaxation afterwards, and no barrier to it was searched for.", "eV": {"r²SCAN+rVV10": 0.03, "HSE06-D3(BJ)": 0.05, "rev-vdW-DF2": 0.04, "RPBE": 0.0, "ωB97M-V": 0.03}, "agreement": "The slab's 4 methods with dispersion agree on the sign, and span 0.02 eV.", "zero_point_term_to_add_eV": {"r²SCAN+rVV10": -0.05}}], "states": {"about": "All of these are r²SCAN+rVV10's, unless a key names another method. An atom's number is its place in the cell, and a bonded neighbour is any atom within about 1.3 times the sum of the covalent radii, which at a saddle can be a mere contact. Energies count from the surface before the step, with any arriving gas far away. Stiff vibrations are the harmonic ones above 1300 cm⁻¹, of the atoms around the reacting bonds alone. Bader's charges are left out where their basins were doubtful, and on a slab with covalent bonds between like atoms, where their signs can mislead. Löwdin's are on another scale, and are too positive by the electrons that their orbitals miss, as their mean shows. Atoms' moments are Hirshfeld's. A slab's gap and edges are those of the whole thin slab at its k-points, surface states and underside included, so they aren't the material's own. Those points omit Γ, so they can overstate even the slab's gap, and serve only to compare states. Where a molecule has no bound empty level, its LUMO is a state of its box. The dipole is the whole cell's, and is positive where its positive end is on top.", "in_order": [{"state": "the surface before the step", "is": "a minimum", "lengths_Å": {"Si144–H146": 1.49}, "stiff_vibrations_per_cm": [2188, 2221, 2230], "bonded_neighbours_Å": {"Si144": "H147 1.48, H145 1.48, H146 1.49, Si11 2.37", "H146": "Si144 1.49"}, "loewdin_charges_e": {"Si144": 0.36, "H146": -0.07, "mean of all atoms": 0.04}, "gap_eV": {"r²SCAN+rVV10": 2.49, "HSE06-D3(BJ)": 3.04}, "band_edges_from_the_vacuum_eV": {"r²SCAN+rVV10": {"highest_filled": -5.54, "lowest_empty": -3.05}, "HSE06-D3(BJ)": {"highest_filled": -5.87, "lowest_empty": -2.83}}, "dipole_e_Å": 0.1}, {"state": "the arriving gas", "is": "an atom of H", "bonded_neighbours_Å": {"H148": "none"}, "loewdin_charges_e": {"H148": 0.0, "mean of all atoms": 0.0}, "moments_muB": {"molecule": 1.0, "H148": 1.0}}, {"state": "the path's start", "is": "no minimum, but the point from which DFT's free relaxation began, as the potential's search placed it", "energy_eV": -0.03, "lengths_Å": {"H148–H146": 2.41, "Si144–H146": 1.49}}, {"state": "the path's end", "is": "a minimum", "energy_eV": -0.88, "lengths_Å": {"H148–H146": 0.74, "Si144–H146": 3.57}, "stiff_vibrations_per_cm": [2194, 2221, 4392], "bonded_neighbours_Å": {"Si144": "H145 1.48, H147 1.49, Si11 2.34", "H146": "H148 0.74", "H148": "H146 0.74"}, "loewdin_charges_e": {"Si144": 0.2, "H146": 0.03, "H148": 0.04, "mean of all atoms": 0.04}, "moments_muB": {"cell": 1.0, "Si144": 0.7}, "gap_eV": {"r²SCAN+rVV10": 1.88, "HSE06-D3(BJ)": 2.3}, "dipole_e_Å": 0.09}, {"state": "the surface after the step", "is": "a minimum", "stiff_vibrations_per_cm": [2196, 2223], "bonded_neighbours_Å": {"Si144": "H145 1.48, H147 1.48, Si11 2.34"}, "loewdin_charges_e": {"Si144": 0.2, "mean of all atoms": 0.04}, "moments_muB": {"cell": 1.0, "Si144": 0.72}, "gap_eV": {"r²SCAN+rVV10": 1.87, "HSE06-D3(BJ)": 2.3}, "band_edges_from_the_vacuum_eV": {"r²SCAN+rVV10": {"highest_filled": -5.07, "lowest_empty": -3.2}, "HSE06-D3(BJ)": {"highest_filled": -5.33, "lowest_empty": -3.03}}, "dipole_e_Å": 0.08}, {"state": "the leaving gas", "is": "a molecule of H₂", "lengths_Å": {"H148–H146": 0.74}, "stiff_vibrations_per_cm": [4431], "bonded_neighbours_Å": {"H146": "H148 0.74", "H148": "H146 0.74"}, "loewdin_charges_e": {"H146": 0.04, "H148": 0.04, "mean of all atoms": 0.04}, "homo_lumo_gap_eV": {"r²SCAN+rVV10": 10.91, "HSE06-D3(BJ)": 11.49}}]}, "structures": {"about": "Positions in Å of the reacting groups and the atoms that hold them, with the vacuum along +z. The slab is periodic in its plane, so two bonded atoms may be printed a cell apart. The minima and saddles are r²SCAN+rVV10's.", "the path's start": "Si11 6.50 6.16 13.83; Si144 5.80 6.16 16.09; H145 5.03 4.95 16.47; H146 7.06 6.16 16.91; H147 5.02 7.36 16.46; H148 7.68 5.95 19.22", "the path's end": "Si11 6.50 6.15 13.82; Si144 5.76 6.14 16.04; H145 5.02 4.93 16.49; H146 8.81 5.27 17.69; H147 5.08 7.37 16.52; H148 9.30 5.09 18.22"}, "run_times": ["relaxations with the learned potential PET-MAD and D3(BJ) (147 atoms): 30 s on 8 vCPUs (AMD EPYC).", "search for the step's paths with the learned potential PET-MAD and D3(BJ) (148 atoms): 5,331 s on 16 vCPUs (AMD EPYC).", "r²SCAN+rVV10 relaxation in our DFT code, with the learned potential PET-MAD choosing the steps, 2 runs (146 to 147 atoms): 168 to 214 s each on 16 vCPUs (AMD EPYC, Intel Xeon).", "r²SCAN+rVV10 single point in our DFT code, with a search for lower electronic states, 4 runs (146 to 148 atoms): 213 to 386 s each on 16 vCPUs (AMD EPYC, Intel Xeon).", "r²SCAN+rVV10 relaxation of a molecule in our DFT code, with the learned potential PET-MAD choosing the steps, 2 runs (1 to 2 atoms): 31 to 35 s each on 8 vCPUs (AMD EPYC, Intel Xeon).", "r²SCAN+rVV10 single point of a molecule in our DFT code, with a search for lower electronic states, 2 runs (1 to 2 atoms): 21 to 34 s each on 8 vCPUs (AMD EPYC, AMD EPYC 9755).", "r²SCAN+rVV10 search for saddles and their ends in our DFT code, with the learned potential PET-MAD choosing the steps (148 atoms): 1,050 s on 16 vCPUs (AMD EPYC).", "rev-vdW-DF2 single point of a molecule in our DFT code, with a search for lower electronic states, 2 runs (1 to 2 atoms): 10 to 16 s each on 8 vCPUs (AMD EPYC, AMD EPYC 9755).", "RPBE single point of a molecule in our DFT code, with a search for lower electronic states, 2 runs (1 to 2 atoms): 7 s each on 8 vCPUs (AMD EPYC, AMD EPYC 9755).", "HSE06-D3(BJ) single point of a molecule in our DFT code, with a search for lower electronic states, 2 runs (1 to 2 atoms): 8 to 18 s each on 8 vCPUs (AMD EPYC, AMD EPYC 9755).", "ωB97M-V single point of a molecule in our DFT code, with a search for lower electronic states, 2 runs (1 to 2 atoms): 18 to 37 s each on 8 vCPUs (AMD EPYC, AMD EPYC 9755).", "rev-vdW-DF2 single point in our DFT code, with a search for lower electronic states (147 atoms): 108 s on 16 vCPUs (Intel Xeon).", "RPBE single point in our DFT code, with a search for lower electronic states (147 atoms): 109 s on 16 vCPUs (Intel Xeon).", "HSE06-D3(BJ) single point in our DFT code, with a search for lower electronic states (147 atoms): 21 s on one H100.", "ωB97M-V single point in our DFT code, with a search for lower electronic states (147 atoms): 72 s on one H100.", "rev-vdW-DF2 single points on 2 structures in our DFT code, with a search for lower electronic states (148 atoms): 314 s on 16 vCPUs (AMD EPYC 9755).", "RPBE single points on 2 structures in our DFT code, with a search for lower electronic states (148 atoms): 532 s on 16 vCPUs (Intel Xeon Platinum 8488C).", "HSE06-D3(BJ) single points on 2 structures in our DFT code, with a search for lower electronic states (148 atoms): 36 s on one H100.", "ωB97M-V single points on 2 structures in our DFT code, with a search for lower electronic states (148 atoms): 123 s on one H100.", "r²SCAN+rVV10 force constants by finite differences in our DFT code, 3 runs (146 to 148 atoms): 528 to 1,740 s each on 16 vCPUs (AMD EPYC 9755, Intel Xeon).", "r²SCAN+rVV10 force constants by finite differences in our DFT code, 2 runs (1 to 2 atoms): 24 to 36 s each on 8 vCPUs (AMD EPYC, AMD EPYC 9755)."]}